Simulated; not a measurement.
{"formula": "La3RhPd2In2Sn", "space_group": "Amm2", "property": "plasma frequency and Fermi velocity", "method": {"name": "r²SCAN", "program": "The DFT code and BoltzTraP2 26.3.1", "known_error": "In our tests on 28 metals, its plasma frequencies missed the measured ones by 13% in the median and were mostly too high, most of all in the magnets Fe and FeSn, at 1.7 and 2.6 times the measured."}, "notes": ["BoltzTraP2 interpolated the bands from 412 irreducible k-points. The sums over the Fermi surface are at 300 K, without spin–orbit coupling. The plasma frequency is Drude's, unscreened. All electrons are taken to have one mean free path λ, which isn't calculated. Correlations that make electrons heavier are left out."], "values": {"plasma_frequency_eV": 3.04, "rms_fermi_velocity_1e5_m_per_s": 3.45, "resistivity_times_mean_free_path_1e-16_ohm_m2": 20.2, "lowest_plasma_frequency_eV": 2.97, "highest_plasma_frequency_eV": 3.14, "resistivity_times_mean_free_path_along_best_axis_1e-16_ohm_m2": 18.0, "resistivity_times_mean_free_path_along_worst_axis_1e-16_ohm_m2": 22.2}, "structure": {"cell": {"a": 4.319, "b": 13.123, "c": 7.57}, "sites": [["La", "2a", 0, 0, 0], ["La", "4d", 0, 0.2039, 0.3827], ["Rh", "2a", 0, 0, 0.5811], ["Pd", "4e", 0.5, 0.1658, 0.0906], ["In", "4e", 0.5, 0.1196, 0.7096], ["Sn", "2b", 0.5, 0, 0.3489]], "relaxed_in": "r²SCAN", "starting_structure": "a calculated one from the Open Quantum Materials Database"}, "ground_state": {"method": "r²SCAN", "program": "dft", "energy_above_hull_meV_per_atom": 8, "magnetic_order": "none"}, "notes_on_the_results": {"notes": ["The plasma frequency is 3.14 eV along a, 3.00 along c and 2.97 along b, with a root mean square of 3.04. On their own k-mesh, these sums have 0.71 states per eV and atom at the Fermi level.", "The resistivity times λ is 18.0 × 10⁻¹⁶ Ω m² along a, 20.9 along c and 22.2 along b, with a harmonic mean of 20.2."]}, "run_times": {"this_property": ["r²SCAN single point with band energies (9 atoms, 224 k-points, bands at 65 k-points): 36 s on 4 vCPUs (AMD EPYC).", "r²SCAN single point with band energies, 4 runs (9 atoms, 224 k-points): from 21 s (bands at 165 k-points) to 38 s (bands at 320 k-points) on 16 vCPUs (AMD EPYC), summing to 2.1 min.", "BoltzTraP2, band interpolation and Boltzmann transport, 3 runs (9 atoms, 6 bands): from 4 s (65 irreducible k-points) to 5 s (412 irreducible k-points) on 4 vCPUs (AMD EPYC), summing to 13 s.", "Together these used 37 vCPU-minutes."]}}